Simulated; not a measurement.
{"property": "capture of carriers at a defect's level", "host": "Hf₀.₅Zr₀.₅O₂ in hafnia's polar orthorhombic form, with Hf and Zr in alternate (001) planes", "formula": "HfZrO4", "space_group": "Pc", "defect": "W on a site of Hf next to Y on a site of Zr", "symbol": "W_Hf–Y_Zr", "level": "(-2/-3)", "series": ["Capture at the levels of W_Hf–Y_Zr in Hf₀.₅Zr₀.₅O₂ in hafnia's polar orthorhombic form, with Hf and Zr in alternate (001) planes", "Capture at the (-2/-3) level of W_Hf in Hf₀.₅Zr₀.₅O₂ in hafnia's polar orthorhombic form, with Hf and Zr in alternate (001) planes, alone and with a neighbouring defect", "Capture at the (-2/-3) level of Y_Zr in Hf₀.₅Zr₀.₅O₂ in hafnia's polar orthorhombic form, with Hf and Zr in alternate (001) planes, alone and with a neighbouring defect"], "method": "Every value is calculated by DFT, and not measured, in our plane-wave PAW DFT code. Each is under its method's name: the screened hybrid HSE06; DD-r²SCAN, which is r²SCAN with a share of 1/ε∞ = 0.205 of unscreened exact exchange; the middle-range hybrid HISS; or plain r²SCAN, whose gap is too narrow. The cell has 144 sites, on r²SCAN's lattice, with one mean-value k-point and smooth cutoffs centred on 510 eV (HSE06 and HISS) and 540 eV (DD-r²SCAN and r²SCAN). Each charge's start came from a search of many sites, shapes and spins in r²SCAN and HSE06, on an earlier build. HSE06 relaxed those starts. To find two states that a downhill path joins, one charge's structure is then given the other charge and relaxed. Each method relaxed both states at those spins, and followed each along the line through the minima, with closed shells kept unpolarised. Lower electronic states were searched for at both minima's structures, and not at the other points. The points take a looser SCF tolerance than the default, which moved a test's energy by under 0.2 meV. Where the carrier leaves its orbital on the defect, the difference of the two curves is extended as a straight line. Levels have Kumagai and Oba's correction (Phys. Rev. B 89, 195205), and count from that method's own band edges. The ions beyond the cell are added, as a second vibration that a point charge displaces, to the relaxation energies, Huang–Rhys factors, light, barriers and cross-sections. Cross-sections follow Alkauskas, Yan and Van de Walle (Phys. Rev. B 90, 075202), on each method's anharmonic curves. All take HSE06's electron–phonon coupling with the bands within 26 meV of the edge, uncorrected for the cell's charge, and a point charge's Sommerfeld factor at HSE06's harmonic mean mass. That analysis is by our own code. There is no spin–orbit coupling, dispersion term, vibrational entropy or narrowing of the gap by vibrations.", "lab_check": {"result": "This kind missed most of the marks that were set before it was compared with measurements. Only its levels passed. The figures are HSE06's, mostly for Si, Ge and GaN, and no gate oxide or silicon nitride was checked.", "levels": "Passed in HSE06 and DD-r²SCAN, and missed in the other two. 55 of 57 were found, and missed by 0.13 eV on average (10% of the gap), and by up to 0.67. DD-r²SCAN's missed by 0.13, HISS's by 0.18 and r²SCAN's by 0.28. Differences within a host missed by 0.14 eV, which is 90% of their mean size, though those over 0.2 eV had the right sign in 93% of pairs. The only three in oxides (Ga₂O₃ and ZnO) were all about 0.4 eV too shallow (34 to 71% of their depth). HSE06's gaps of GaN and AlN are 8% too narrow, and the other hybrids' 5 to 16% too wide. Oxides' gaps may be further off.", "relaxation_energies": "Missed. 20 were too large by 0.17 eV on average (53% of the measured mean), as an offset and not a factor, and the other hybrids' were larger still. In GaN about 0.07 eV of that comes from how the measured ones are defined. Changes within a host were good to 28%, and those over 0.1 eV had the right sign in 96% of pairs. Ten phonon energies were 37% too low, largely as they leave out the ions beyond the cell.", "light": "Missed. All 16 energies were too low, by 0.45 eV on average (17%; DD-r²SCAN's missed by 12% and HISS's by 11%) and by up to 1.3 in ZnO, though changes over 0.2 eV within a host all had the right sign. Ten widths in GaN were within 11% on average, but their order was unreliable.", "cross_sections": "Missed badly. 30 of 44 got a value. The 16 that release under three times their relaxation energy were off by a median factor of 10, and by up to 10⁵. The other 14 were off by a median factor of about 6,000, and by up to 10¹⁰ or more, nearly all too low, as were all 7 at attractive centres.", "barriers": "Missed. The cross-sections' own had a value for only 11, which missed by 0.02 eV on average, or as much as their size. Of the 16 classical barriers on the curves, 8 were under 0.1 eV, and the rest were 0.12 to 2.3 eV. So a high barrier or a small cross-section here doesn't show that the real capture is slow."}, "known_error": "A random sample, of 69 levels of 25 defects, was repeated in HSE06 in a cell about twice as large, at one k-point. In gaps over 2 eV the levels moved by 0.3% of the gap on average, the relaxation energies by 1.5% of their mean and the barriers by 5% of theirs. In narrower gaps those were 1.3%, 7% and 27%, the last mostly in a few cases. Cross-sections typically moved under twofold, but at worst by over 10⁵ (in Ge). By the later, fuller set of those repeats, about one in nine distances between the minima, and one in seven Huang–Rhys factors, moved by 10% or more. Searching 26 crossings in all coordinates changed their barriers by about 20% of their mean, and lowered 5 by over 0.1 eV. In a small cell, VASP's HSE06 repeated 172 sums of the two relaxation energies to 0.3% of their mean in the wider gaps, and to 0.5% in the narrower. In one more it ended in another electronic state, and was 55% higher. A barrier that rests on an extended curve is rough. Searching 61 defects again, with three times the random moves, found a lower state at 7 of their 183 stable charges (4%).", "definitions": "Q is the mass-weighted distance along the straight line from the higher charge's minimum (x = 0) to the lower's (x = 1). A charge's relaxation energy is its energy at the other's structure above its own minimum. Its phonon energy is from the cell's curvature along Q about that minimum, and its Huang–Rhys factor counts the phonons in its relaxation. A barrier on the curves is the least classical energy at which the two states meet, with the carrier at its band's edge. Tunnelling or a crossing off the line can make a real activation energy far lower, and a repulsive centre's field adds to it. Marcus's is (released − λ)²/4λ, for the mean relaxation energy λ, where the two are within twofold. A capture is inverted if it releases more than the final charge's relaxation energy. Light's energies are vertical ones, between the level and that band's edge. They're given where they lie in the gap and both charges keep the carrier on the defect, and don't show that it glows. A width is at half height, for a Gaussian. It takes one vibration along the line for all those in the cell, and so is narrower than they would give wherever soft and stiff ones both take part. A cross-section is for direct capture by many phonons alone, into one final structure, and is the coefficient over √(3kT/m), with the density-of-states mass. It leaves out capture through excited or hydrogen-like states, other vibrations, Auger capture and light, so a real one can be far larger. The carrier is taken to be in its band, though many oxides trap holes by themselves. A host's atom between the sites, with an empty site beside it, has sometimes just swung aside by about 1 Å, with its bonds whole. A small v is a vacancy.", "notes_with_values_in_HSE06_unless_they_name_another_method": ["In this host HSE06 traps a hole with no defect, about 0.35 eV from its band's edge. So a defect binds one only by as much as its level is deeper than that."], "band_gap_eV": {"HSE06": 5.62, "DD-r²SCAN": 6.33, "HISS": 6.49, "r²SCAN": 4.47}, "level_above_valence_band_eV": {"HSE06": 5.07, "DD-r²SCAN": 5.53, "HISS": 5.94, "r²SCAN": 4.16}, "distance_between_the_minima_u½Å": {"HSE06": 3.99, "DD-r²SCAN": 3.95, "HISS": 3.77, "r²SCAN": 4.31}, "longest_move_of_an_atom_Å": {"HSE06": 0.26, "DD-r²SCAN": 0.25, "HISS": 0.23, "r²SCAN": 0.29}, "part_of_each_relaxation_energy_from_ions_beyond_the_cell_eV": 0.29, "states": [{"charge": -2, "net_spin_μB": 3, "structure_in_HSE06": "One Y lies on a 7-fold site of Zr, with 8 O at 2.15 to 3.00 Å. One W lies 0.34 Å from a 7-fold site of Hf, with 6 O at 2.06 to 2.21 Å. Those two atoms are 3.72 Å apart.", "relaxation_energy_eV": {"HSE06": 1.24, "DD-r²SCAN": 1.27, "HISS": 1.29, "r²SCAN": 1.21}, "phonon_energy_meV": {"HSE06": 22, "DD-r²SCAN": 23, "HISS": 24, "r²SCAN": 21}, "Huang_Rhys_factor": {"HSE06": 46.0, "DD-r²SCAN": 46.0, "HISS": 45.0, "r²SCAN": 48.0}}, {"charge": -3, "net_spin_μB": 2, "structure_in_HSE06": "One Y lies on a 7-fold site of Zr, with 8 O at 2.14 to 2.68 Å. One W lies 0.53 Å from a 7-fold site of Hf, with 6 O at 2.07 to 2.28 Å and 1 Zr at 2.86 Å. Those two atoms are 3.69 Å apart.", "relaxation_is_a_rough_one_from_an_extended_curve_in": "HSE06, DD-r²SCAN, HISS and r²SCAN", "relaxation_energy_eV": {"HSE06": 1.07, "DD-r²SCAN": 1.11, "HISS": 1.12, "r²SCAN": 1.08}, "phonon_energy_meV": {"HSE06": 24, "DD-r²SCAN": 25, "HISS": 26, "r²SCAN": 22}, "Huang_Rhys_factor": {"HSE06": 36.0, "DD-r²SCAN": 36.0, "HISS": 35.0, "r²SCAN": 40.0}}], "electron_capture": {"reaction": "W_Hf–Y_Zr(-2) + e⁻ → W_Hf–Y_Zr(-3)", "centre": "repulsive", "energy_released_eV": {"HSE06": 0.55, "DD-r²SCAN": 0.8, "HISS": 0.55, "r²SCAN": 0.31}, "barrier_rests_on_an_extended_curve_in": "DD-r²SCAN and r²SCAN", "barrier_on_the_curves_eV": {"HSE06": 0.08, "DD-r²SCAN": 0.03, "HISS": 0.09}, "Marcus's_barrier_eV": {"HSE06": 0.08, "DD-r²SCAN": 0.03, "HISS": 0.09, "r²SCAN": 0.15}, "absorbed_light_that_frees_the_carrier_eV": {"HSE06": 1.79, "DD-r²SCAN": 2.07, "HISS": 1.84, "r²SCAN": 1.51}, "direct_multiphonon_cross_section_at_300_K_cm²": {"HSE06": 4.3e-19, "DD-r²SCAN": 3e-18, "HISS": 2.6e-19, "r²SCAN": 2.5e-20}, "its_range_among_the_hybrids_in_decades": 1.1, "in_HSE06": {"coupling_eV_per_u½Å": 0.021, "coupling_taken_at": "W_Hf–Y_Zr(-3)", "Sommerfeld_factor_at_300_K": 0.0004, "coefficient_at_300_K_cm³_per_s": 3.7e-12, "cross_section_cm²": {"150 K": 1.4e-20, "450 K": 2.1e-18}, "its_activation_energy_near_300_K_eV": 0.11}}, "hole_capture": {"reaction": "W_Hf–Y_Zr(-3) + h⁺ → W_Hf–Y_Zr(-2)", "centre": "attractive", "energy_released_eV": {"HSE06": 5.07, "DD-r²SCAN": 5.53, "HISS": 5.94, "r²SCAN": 4.16}, "barrier_on_the_curves_eV": {"HSE06": "over 2.5", "DD-r²SCAN": "over 2.5", "HISS": "over 2.5", "r²SCAN": "over 2.5"}, "Marcus's_barrier_eV": {"HSE06": "over 2.5", "DD-r²SCAN": "over 2.5", "HISS": "over 2.5", "r²SCAN": 1.99}, "emitted_light_eV": {"HSE06": 3.83, "DD-r²SCAN": 4.26, "HISS": 4.65, "r²SCAN": 2.95}, "its_width_at_0_K_eV": {"HSE06": 0.5, "DD-r²SCAN": 0.51, "HISS": 0.52, "r²SCAN": 0.48}, "doubts_on_the_cross_section": "In HSE06 the capture releases over three times its relaxation energy, where one vibration gives far too little, and other routes usually take over. An attractive centre often captures much faster through its hydrogen-like states.", "direct_multiphonon_cross_section_at_300_K_cm²": {"HSE06": "under 1e-24", "DD-r²SCAN": "under 1e-24", "HISS": "under 1e-24", "r²SCAN": "under 1e-24"}, "in_HSE06": {"coupling_eV_per_u½Å": 0.012, "coupling_taken_at": "W_Hf–Y_Zr(-3)", "Sommerfeld_factor_at_300_K": 27.0}}, "agreement_between_methods": {"the_level_lies": {"in the gap's upper half": "HSE06, DD-r²SCAN, HISS and r²SCAN"}, "the_lower_barrier_on_the_curves_is": {"the electron's": "HSE06, DD-r²SCAN, HISS and r²SCAN"}, "the_electron's_capture_is": {"not inverted": "HSE06, DD-r²SCAN, HISS and r²SCAN"}, "the_hole's_capture_is": {"inverted": "HSE06, DD-r²SCAN, HISS and r²SCAN"}, "range_of_λ_among_the_hybrids_as_percent_of_its_mean": 5}, "atoms_in_HSE06": {"orbital_that_takes_the_carrier": "By Löwdin's projections at x = 0.5 and one k-point, which can make like atoms differ, it has 39% on W1 (mostly d) and 32% on Zr1 (mostly d), and 5% on the half of the atoms that is furthest from the defect.", "bonds_and_near_distances_that_change_most_Å_from_-2_to_-3": ["O3–Y1 3.003 → 2.683", "Zr1–W1 3.131 → 2.858", "O13–W1 2.835 → 3.046", "O6–W1 2.163 → 2.282", "Zr1–O14 2.104 → 2.206", "Zr2–O4 2.214 → 2.135"], "columns": "atom | place at x = 0, in Å from the defect's middle | move to x = 1, in Å | moments at x = 0 and 1, in μB | Bader charges likewise", "nearest_atoms": ["Y1 | -0.26 1.27 -1.33 | 0.04 -0.05 0.05 | 0.02 0.01 | 2.27 2.27", "W1 | 0.26 -1.27 1.33 | 0.18 0.05 0.06 | 2.19 1.57 | 2.06 1.72", "O1 | 0.49 -0.37 3.17 | -0.12 -0.06 0.14 | 0.08 0.06 | -1.34 -1.33", "O2 | -0.88 0.30 0.61 | 0.06 0.03 0.11 | 0.08 0.06 | -1.37 -1.37", "O3 | 1.76 -0.24 0.29 | -0.10 0.10 -0.22 | 0.08 0.05 | -1.36 -1.37", "O4 | 1.29 -2.77 2.44 | -0.06 -0.11 0.00 | 0.07 0.04 | -1.37 -1.36", "O5 | 0.63 -0.44 -2.28 | 0.00 0.00 -0.07 | 0.00 0.00 | -1.38 -1.38", "O6 | -1.33 -2.32 2.35 | 0.01 0.01 -0.01 | 0.04 0.02 | -1.36 -1.36", "O7 | 1.07 -2.70 -0.14 | 0.00 0.04 0.00 | 0.05 0.05 | -1.38 -1.39", "O8 | 1.15 2.44 -0.08 | -0.01 0.03 0.02 | 0.00 0.00 | -1.40 -1.39", "O9 | -2.13 0.29 -2.19 | 0.01 0.00 0.02 | 0.00 0.00 | -1.38 -1.39", "O10 | -1.41 2.76 -2.72 | 0.01 -0.01 0.00 | 0.00 0.00 | -1.41 -1.41", "O11 | -1.59 2.74 -0.08 | 0.00 -0.01 0.00 | 0.00 0.00 | -1.40 -1.40", "O12 | 1.34 2.42 -2.72 | 0.00 -0.01 0.01 | 0.00 0.00 | -1.39 -1.39", "O13 | -1.73 -2.49 -0.27 | -0.01 -0.01 -0.03 | 0.03 0.01 | -1.34 -1.34", "Zr1 | 2.32 -1.34 3.69 | -0.07 0.02 -0.08 | 0.09 -0.06 | 2.69 2.48", "Zr2 | -0.33 -3.69 3.65 | -0.02 0.00 0.00 | 0.02 0.01 | 2.73 2.72", "Zr3 | -0.34 1.38 3.71 | -0.02 0.01 0.01 | 0.04 0.02 | 2.72 2.71", "O14 | 3.70 -2.36 4.92 | 0.01 0.00 -0.02 | 0.00 0.00 | -1.39 -1.40", "Zr4 | 4.92 1.34 3.66 | 0.00 0.01 0.01 | 0.00 0.00 | 2.73 2.72"]}, "curves_in_HSE06": {"columns": "x | Q in u½Å | the cell's energy in eV above its own minimum, of W_Hf–Y_Zr(-2) | of W_Hf–Y_Zr(-3). Brackets mark a point that the curve leaves out, as one charge's electrons are changing their state there or before it, and a dash one that wasn't obtained.", "points": ["-1.50 | -6.00 | 2.608 | –", "-1.13 | -4.52 | 1.418 | –", "-0.77 | -3.07 | 0.621 | –", "-0.39 | -1.54 | 0.148 | (0.945)", "0.00 | 0.00 | 0.000 | (0.716)", "0.25 | 1.00 | 0.059 | 0.467", "0.50 | 2.00 | 0.235 | 0.231", "0.75 | 3.00 | 0.531 | 0.063", "1.00 | 3.99 | 0.956 | 0.000", "1.38 | 5.51 | 1.872 | 0.177", "1.68 | 6.73 | 2.887 | 0.627", "1.99 | 7.97 | 4.209 | 1.424", "2.31 | 9.21 | 5.875 | 2.623"]}, "host_crystal": {"primitive_cell_Å": ["0.0000 5.0511 0.0000", "-0.0077 0.0000 5.0781", "5.2654 0.0000 -0.0080"], "supercell_matrix": [[-2, 1, -1], [1, -2, -1], [-1, -2, 1]], "nearest_image_Å": 12.5, "means_over_directions_in_r²SCAN": {"optical_permittivity": 4.88, "static_permittivity": 23.6, "mean_longitudinal_optical_phonon_meV": 83}, "masses_of_one_band_and_valley_in_HSE06": {"electron": {"density_of_states": 1.8, "harmonic_mean": 1.8}, "hole": {"density_of_states": 2.5, "harmonic_mean": 1.7}}}, "notes_on_the_results": {"notes_with_values_in_HSE06_unless_they_name_another_method": ["In the search for starts this pair at -2 and -3 lay above its separated parts at every Fermi level, so there it isn't bound, and would last only while they can't move."]}, "run_times": ["HSE06 relaxation and search for lower electronic states in our DFT code, 3 runs (144 atoms): 37 to 50 s each on one H100.", "HSE06 in our DFT code: both charges' relaxations, the points of both curves, and the searches for lower electronic states (144 atoms): 355 s on one H100.", "HSE06 relaxation of the perfect supercell, and band edges in the primitive cell, in our DFT code (144 atoms): 24 s on one H200.", "HSE06 electron–phonon couplings with the band edges in our DFT code (144 atoms): 203 s on one H100.", "DD-r²SCAN in our DFT code: both charges' relaxations, the points of both curves, and the searches for lower electronic states (144 atoms): 483 s on one H100.", "DD-r²SCAN relaxation of the perfect supercell, and band edges in the primitive cell, in our DFT code (144 atoms): 24 s on one H200.", "HISS in our DFT code: both charges' relaxations, the points of both curves, and the searches for lower electronic states (144 atoms): 428 s on one H100.", "HISS relaxation of the perfect supercell, and band edges in the primitive cell, in our DFT code (144 atoms): 34 s on one H200.", "r²SCAN in our DFT code: both charges' relaxations, the points of both curves, and the searches for lower electronic states (144 atoms): 1,177 s on 32 vCPUs (Intel Xeon 6975P-C).", "r²SCAN relaxation of the perfect supercell, and band edges in the primitive cell, in our DFT code (144 atoms): 17 s on 32 vCPUs (AMD EPYC)."]}